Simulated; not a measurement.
{"formula": "Mg4Rh2PdAg", "space_group": "R-3m", "property": "orbital make-up of the electronic states", "method": {"name": "r²SCAN, with Löwdin's projections of the states", "program": "our DFT code", "known_error": "In our tests on 61 crystals, our DFT code and VASP agreed within 0.05 eV on a centre and 1 point on a share nine times in ten, but another choice of orbitals often changes a share by 10 to 60% of itself, and typically moves a centre by 0.1 eV, or by 0.3 for an early metal's d and 0.7 for a metal's p."}, "notes": ["Our DFT code projects the states on free atoms' orbitals, made orthogonal by Löwdin's method, and our own script averages over energy, so counts and shares are approximate.", "A shell's centre is the mean energy of the middle 80% of its filled states, over all its element's atoms, and its marks are the means around their 10% and 90% points. Its count includes its share of the bonds, so a formally empty shell has one too.", "Energies are from the Fermi level, and states are counted down to −12 eV. A shell may have gaps between its marks, so its centre is a mean and needn't be a level. Weight in a distant band can pull a mark far out, and the centre too.", "Densities of states are of both spins, and are converged to about 5%, except beside narrow peaks and in dips. Those at the Fermi level are averaged over about 0.1 eV, so beside a steep edge they take in its tail."], "caution": "Some of these results are doubtful; see the notes after them.", "structure": {"cell": {"a": 4.445, "c": 21.763}, "sites": [["Mg", "6c", 0, 0, 0.1225], ["Mg", "6c", 0, 0, 0.3725], ["Rh", "6c", 0, 0, 0.2486], ["Pd", "3a", 0, 0, 0], ["Ag", "3b", 0, 0, 0.5]], "relaxed_in": "r²SCAN", "starting_structure": "a calculated one from the Alexandria database"}, "values": {"filled_shells": {"Rh 4d": {"electrons_per_atom": 9.0, "centre_eV": -2.07, "lower_mark_eV": -3.7, "upper_mark_eV": -1.2}, "Pd 4d": {"electrons_per_atom": 9.6, "centre_eV": -3.39, "lower_mark_eV": -4.3, "upper_mark_eV": -1.9}, "Ag 4d": {"electrons_per_atom": 9.9, "centre_eV": -5.69, "lower_mark_eV": -6.0, "upper_mark_eV": -4.7}}, "states_at_the_fermi_level_per_eV_per_atom": 0.25, "mean_states_per_eV_per_atom_in_ranges_from_the_fermi_level": {"−1.5 to 0 eV": 0.44, "−0.3 to 0 eV": 0.19, "0 to 0.3 eV": 0.33, "0 to 1.5 eV": 0.34}, "shares_at_the_fermi_level_percent": {"Rh 4d": 26, "Pd 4d": 6, "Ag 4d": 2, "the rest": 66}, "states_at_the_fermi_level_per_eV_per_atom_of_its_element": {"Rh 4d": 0.25, "Pd 4d": 0.13, "Ag 4d": 0.04}}, "ground_state": {"method": "r²SCAN", "program": "our DFT code", "energy_above_hull_meV_per_atom": 9, "magnetic_order": "none"}, "notes_on_the_results": {"notes": ["Within 1.5 eV of the Fermi level the density of states, per eV and atom and averaged over about 0.1 eV, is highest (1.15) at the lower end of that range. Within 1.5 eV of the Fermi level it is lowest (0.18) at −0.20 eV.", "The rest of the states lies in shells that aren't named, such as most elements' outer s, or in no orbital, as between the atoms. At the Fermi level it is so large that the named shells are a poor description. Most metals' empty p shells aren't projected on, so their neighbours' counts and shares take in part of that weight."]}, "run_times": {"this_property": ["Our DFT code, r²SCAN single point with density of states (8 atoms, 9×9×9 k-mesh, 17×17×17 k-mesh for the density of states): 20 s on 16 vCPUs (AMD EPYC)."]}}